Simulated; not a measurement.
{"formula": "HfNb5", "space_group": "Cmmm", "property": "electric field gradients and quadrupole couplings", "method": {"name": "r²SCAN", "program": "dft", "known_error": "In our tests on 74 crystals, 83 quadrupole couplings of various elements lay typically 10% from the measured ones, and within 25% four times in five, though small ones can be far off."}, "notes": ["The gradients are for atoms at rest. Vzz is the tensor's principal value of largest size. A coupling is the size of eQVzz/h, for the isotope's tabulated quadrupole moment Q (Stone, IAEA, INDC(NDS)-0833, 2021). A site's number counts its element's sites in the structure's order.", "Spin–orbit coupling is left out, which can move the gradients at and beside Hf. In our tests it moved some heavy elements' by next to nothing, and Bi's in Bi₂Se₃ by over half."], "caution": "Some of these results are doubtful; see the notes after them.", "structure": {"cell": {"a": 4.699, "b": 10.027, "c": 4.745}, "sites": [["Hf", "2a", 0, 0, 0], ["Nb", "2c", 0.5, 0, 0.5], ["Nb", "4i", 0, 0.3256, 0], ["Nb", "4j", 0, 0.1723, 0.5]], "relaxed_in": "r²SCAN", "starting_structure": "a calculated one from the Alexandria database"}, "values": {"sites": {"Hf": {"Vzz_1e21_V_per_m2": 4.29, "asymmetry": 0.68, "isotope": "177Hf", "quadrupole_coupling_size_MHz": 350, "highest_NQR_line_MHz": 71.3}, "Nb1": {"Vzz_1e21_V_per_m2": -2.11, "asymmetry": 0.53, "Vzz_axis": "along b", "isotope": "93Nb", "quadrupole_coupling_size_MHz": 16.3, "highest_NQR_line_MHz": 2.66}, "Nb2": {"Vzz_1e21_V_per_m2": -2.97, "asymmetry": 0.43, "Vzz_axis": "along c", "isotope": "93Nb", "quadrupole_coupling_size_MHz": 23.0, "highest_NQR_line_MHz": 3.77}, "Nb3": {"Vzz_1e21_V_per_m2": -1.05, "asymmetry": 0.2, "Vzz_axis": "along a", "isotope": "93Nb", "quadrupole_coupling_size_MHz": 8.15, "highest_NQR_line_MHz": 1.35}}}, "ground_state": {"method": "r²SCAN", "program": "dft", "energy_above_hull_meV_per_atom": 43, "magnetic_order": "none"}, "notes_on_the_results": {"notes": ["At Nb1, a coarser mesh of k-points changes the gradient by 6%.", "At Nb3, a coarser mesh of k-points changes the gradient by 9%.", "By Löwdin's projections, Nb1's d orbitals hold 4.30 electrons, and dxy + dx²−y² − (dxz + dyz)/2 − dz² is −0.02, with z along the axis of Vzz; Nb2's d orbitals hold 4.38 electrons, and dxy + dx²−y² − (dxz + dyz)/2 − dz² is +0.03, with z along the axis of Vzz; Nb3's d orbitals hold 4.38 electrons, and dxy + dx²−y² − (dxz + dyz)/2 − dz² is +0.01, with z along the axis of Vzz. These counts move charge from anions to cations, so they compare only between sites with like neighbours, and to about 0.03 electron. A positive imbalance makes Vzz more positive, but uneven p orbitals, which aren't counted, often outweigh it.", "At Hf, a coarser mesh of k-points may change the gradient by up to a quarter, or by 0.04 × 10²¹ V/m² where it is small."]}, "run_times": {"this_property": ["r²SCAN single point with electric field gradients, 2 runs (6 atoms): 7 s (1,920 k-points) and 27 s (3,456 k-points) on 16 vCPUs.", "r²SCAN single point (6 atoms, 864 k-points): 20 s on 4 vCPUs (AMD EPYC).", "Together these used 10 vCPU-minutes."]}}